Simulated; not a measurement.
{"formula": "Sc0.25Hf0.75Al3", "space_group": "Pm-3m", "property": "random alloy", "of": {"alloy": "Sc1-xHfxAl3", "x": 0.75}, "method": {"name": "r²SCAN on a special quasirandom cell of 64 atoms, at 0 K and without the entropy of mixing", "program": "The DFT code, and icet 4.0 for the arrangement", "known_error": "We have no test on such alloys, and in our tests on eight alloys of two metals, the mixing energy missed the measured or fitted one by 17 meV per atom on average, and by 48 in Cu–Au."}, "notes": ["Neither end member was found to have moments, and the cell was calculated without spin.", "The cell holds only 4 Sc atoms, so it is a rough stand-in for a random alloy.", "The distances are means over each shared site's 12 nearest atoms."], "values": {"mixing_energy_meV_per_atom": -5.7, "interaction_parameter_eV_per_shared_site": -0.121, "formation_energy_eV_per_atom": -0.433, "density_g_per_cm3": 5.58, "volume_Å3_per_atom": 16.82, "volume_above_vegards_law_percent": 0.0, "mean_nearest_neighbour_distances_Å": {"Sc–Al": 2.88, "Hf–Al": 2.88}}, "structure": {"cell": {"a": 4.067}, "sites": [[{"Sc": 0.25, "Hf": 0.75}, "1a", 0, 0, 0], ["Al", "3c", 0, 0.5, 0.5]], "relaxed_in": "r²SCAN", "starting_structure": "one between the relaxed ScAl3 and HfAl3, both begun in the structure of ScAl3, which is a calculated one from the Materials Project"}, "ground_state": {"method": "r²SCAN", "program": "dft", "energy_above_hull_meV_per_atom": 16}, "notes_on_the_results": {"notes": ["Among measured and predicted phases the hull is of HfAl3 (I4/mmm) and ScAl3 (Pm-3m), and lies 22 meV per atom below the end members in this structure, from which the mixing energy is taken.", "The mixing energy takes the end members on their usual meshes, and would be −6.7 meV per atom with them on the cell's own k-points. In our tests on small cells of metals, the k-points left errors of up to 4 meV per atom in the mixing energy.", "The structure is the supercell's average, in ScAl3's symmetry, and the atoms lie up to 0.01 Å from its sites. A learned potential took the relaxation's first steps, and DFT finished it.", "The formation energy is relative to hcp Hf, hcp Sc (ferromagnetic in r²SCAN, unlike the real metal; the moments lower that metal by about 40 meV per Sc atom) and fcc Al."]}, "run_times": {"this_property": ["r²SCAN single point, 4 runs (4 atoms): from 3 s (500 k-points, spin-polarised, light settings) to 10 s (128 k-points, spin-polarised) on 4 vCPUs, summing to 24 s.", "r²SCAN relaxation, 2 runs (4 atoms, 4 steps): 4 s (9×9×9 k-mesh) and 11 s (3,456 k-points) on 4 vCPUs.", "r²SCAN single point with band energies (4 atoms, 686 k-points, bands at 140 k-points): 4 s on 4 vCPUs (AMD EPYC).", "The learned potential PET-MAD, first guess at the structure, which DFT may not use (4 atoms): 7 s on 4 vCPUs (AMD EPYC).", "r²SCAN single point, 9 runs: from 4 s (4 atoms, 128 k-points, spin-polarised) to 10 s (8 atoms, 216 k-points, spin-polarised, light settings) on 4 vCPUs (Intel Xeon), summing to 52 s.", "r²SCAN single point (64 atoms, 108 k-points): 3.6 min on 16 vCPUs (Intel Xeon).", "r²SCAN relaxation, 2 runs (4 atoms, 4 steps): 5 s (9×9×9 k-mesh) and 9 s (3,456 k-points) on 4 vCPUs (Intel Xeon).", "r²SCAN relaxation (64 atoms, 48 k-points, 4 steps): 1.9 min on 16 vCPUs (Intel Xeon).", "r²SCAN single point with band energies (4 atoms, 686 k-points, bands at 140 k-points): 6 s on 4 vCPUs (Intel Xeon).", "The learned potential PET-MAD, relaxations of the shaken end members, with the choice of their supercell (64 atoms): 26 s on 4 vCPUs (AMD EPYC).", "icet and the learned potential PET-MAD, search for a special quasirandom structure, and its relaxation to start DFT from (64 atoms): 18 s on 4 vCPUs (AMD EPYC).", "Together these used 99 vCPU-minutes.", "Its runs, timed or not, include those on its pure end members."]}}